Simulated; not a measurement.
{"formula": "Co2MnGa", "space_group": "Fm-3m", "property": "optical response and colour of a metal", "method": {"name": "r²SCAN", "program": "dft", "known_error": "In our tests on 21 metals, its reflectance near 633 nm missed the measured one by 4 percentage points in the median, but by 19 to 28 in copper, TiN and AuAl₂, and in an earlier test by 38 in VN."}, "notes": ["The spectrum is that of independent particles, without local fields or spin–orbit coupling. The free electrons' damping isn't calculated, but taken as 0.1 eV. The transitions between bands are smeared by 0.1 eV, and their lifetimes, which would smooth peaks and dips, are left out.", "A reflectance is a flat surface's at normal incidence, and the colour is that of its mirror reflection in daylight. They and ε are means over polarisations. The film is free-standing and has that mean ε, and the sunlight is AM1.5G. The sphere is far smaller than the wavelength, and a value for a range is a mean over photon energy. The dip is the lowest clear local minimum from 390 to 750 nm, and its place is only rough.", "These are the figures of the magnetic order that is given, and can change much with that order. The plasma energy and colour can be far off if the moments are false.", "The lowest plasmon is taken as the first energy at which ε₁ rises through zero with an ε₂ under 2, or under 5 if that zero is sharp. The strongest peak of energy loss can lie far higher. Over 8 eV ε₁ often grazes zero, so the plasmon can be many eV wide, and another zero could have counted. Its energy hasn't been tested against measurement.", "The remaining notes are on the crystal's structure and ground state.", "r²SCAN can give a metal moments that are too large, or that the real one lacks, and can choose the wrong order."], "structure": {"cell": {"a": 5.677}, "sites": [["Co", "8c", 0.25, 0.25, 0.25], ["Mn", "4a", 0, 0, 0], ["Ga", "4b", 0.5, 0.5, 0.5]], "relaxed_in": "r²SCAN", "starting_structure": "a calculated one from the Materials Project"}, "values": {"unscreened_plasma_energy_of_free_electrons_eV": 3.27, "lowest_plasmon_eV": 16.21, "interband_onset_eV": null, "reflectance_percent": {"450 nm": 55, "550 nm": 50, "633 nm": 45, "650 nm": 45}, "permittivity_at_633_nm": {"ε1": 13, "ε2": 17}, "dip_in_reflectance": {"wavelength_nm": 740, "reflectance_percent": 44}, "interband_ε2": {"0.5 eV": 64, "0.75 eV": 26, "1 eV": 21, "1.25 eV": 23, "1.5 eV": 18, "2 eV": 17, "3 eV": 33, "5 eV": 6.9}, "colour_CIELAB": {"L*": 76, "a*": 0, "b*": -6, "C*": 6}, "sunlight_absorbed_by_an_opaque_piece_percent": 47, "daylight_through_a_10_nm_film_percent": 20, "absorption_of_a_small_sphere_in_water_um2_per_um3": {"400 to 700 nm": 8.1, "700 to 1350 nm": 5.9}, "mean_interband_ε2_from_800_to_2500_nm": 27}, "ground_state": {"method": "r²SCAN", "program": "dft", "energy_above_hull_meV_per_atom": 0, "magnetic_order": "ferromagnetic"}, "notes_on_the_results": {"notes": ["The mean ε₁ first rises through zero at 0.93 eV, but with an ε₂ of 21 that is too damped to count as a plasmon. The lowest zero that is sharp, or has little loss, is the plasmon at 16.21 eV.", "Up to 8 eV, the mean ε₂ of the transitions between bands has local peaks of 33 at 3.0 eV and 7.5 at 6.1 eV. It is already over 1 at 0.3 eV, the lowest energy that is looked at, so no onset is given. A clear window, in which it stays under 1 just above the plasmon, is looked for only where the plasmon lies under 5 eV.", "Between 0.5 and 5 eV, a small sphere of it in water absorbs with its most prominent peak at 1.56 eV, where its cross-section for each volume is 8.0 μm² per μm³ and ε is 4.9 + 17i. By 5 eV that cross-section has risen further, to 75. The sphere's plasmon needs ε₁ near −3.5 and a small ε₂."]}, "run_times": {"this_property": ["r²SCAN single point with independent-particle optics (4 atoms, 6,912 k-points, 31 empty bands, spin-polarised): 8.1 min on 4 vCPUs (Intel Xeon)."]}}